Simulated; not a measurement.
{"formula": "La3Ni3Ge", "space_group": "C2/m", "property": "electric field gradients and quadrupole couplings", "method": {"name": "r²SCAN", "program": "our DFT code", "known_error": "In our tests on 74 crystals, 83 quadrupole couplings of various elements lay typically 10% from the measured ones, and within 25% four times in five, though small ones can be far off."}, "notes": ["The gradients are for atoms at rest. Vzz is the tensor's principal value of largest size. A coupling is the size of eQVzz/h, for the isotope's tabulated quadrupole moment Q (Stone, IAEA, INDC(NDS)-0833, 2021). A site's number counts its element's sites in the structure's order."], "caution": "Some of these results are doubtful; see the notes after them.", "values": {"sites": {"La1": {"Vzz_1e21_V_per_m2": 12.7, "asymmetry": 0.11, "Vzz_axis": "at 44° to its shortest bond (to Ni)", "isotope": "139La", "quadrupole_coupling_size_MHz": 63.1, "highest_NQR_line_MHz": 13.5}, "La2": {"Vzz_1e21_V_per_m2": -4.94, "asymmetry": 0.95, "Vzz_axis": "along b", "isotope": "139La", "quadrupole_coupling_size_MHz": 24.6, "highest_NQR_line_MHz": 4.77}, "La3": {"Vzz_1e21_V_per_m2": 9.9, "asymmetry": 0.35, "Vzz_axis": "at 46° to its shortest bond (to Ni)", "isotope": "139La", "quadrupole_coupling_size_MHz": 49.3, "highest_NQR_line_MHz": 10.4}, "Ni1": {"Vzz_1e21_V_per_m2": 3.81, "asymmetry": 0.31, "isotope": "61Ni", "quadrupole_coupling_size_MHz": 14.9, "highest_NQR_line_MHz": 7.57}, "Ni2": {"Vzz_1e21_V_per_m2": 4.29, "asymmetry": 0.39, "isotope": "61Ni", "quadrupole_coupling_size_MHz": 16.8, "highest_NQR_line_MHz": 8.62}, "Ni3": {"Vzz_1e21_V_per_m2": 4.66, "asymmetry": 0.79, "isotope": "61Ni", "quadrupole_coupling_size_MHz": 18.3, "highest_NQR_line_MHz": 10.0}, "Ge": {"Vzz_1e21_V_per_m2": 6.6, "asymmetry": 0.01, "isotope": "73Ge", "quadrupole_coupling_size_MHz": 31.3, "highest_NQR_line_MHz": 5.21}}}, "structure": {"cell": {"a": 10.949, "b": 4.115, "c": 14.542, "beta": 110.94}, "sites": [["La", "4i", 0.0267, 0, 0.3866], ["La", "4i", 0.0989, 0, 0.9225], ["La", "4i", 0.2417, 0, 0.2296], ["Ni", "4i", 0.3552, 0, 0.4609], ["Ni", "4i", 0.3981, 0, 0.9233], ["Ni", "4i", 0.4426, 0, 0.765], ["Ge", "4i", 0.2562, 0, 0.5993]], "relaxed_in": "r²SCAN", "starting_structure": "a calculated one from the Alexandria database"}, "ground_state": {"method": "r²SCAN", "program": "our DFT code", "energy_above_hull_meV_per_atom": 99, "magnetic_order": "none"}, "notes_on_the_results": {"notes": ["The gradient at Ni1, Ni2 and Ni3 is less sure than the known error says. In our repeats of gradients over 0.3 × 10²¹ V/m² that passed our other checks, our DFT code's and VASP's sizes differed by over a quarter at 17 of 48 sites of Ni and 12 of 44 of Ir, against 4% of all others.", "At Ni1, Ni2, Ni3 and Ge, a coarser mesh of k-points may change the gradient by up to a quarter, or by 0.04 × 10²¹ V/m² where it is small.", "Where the asymmetry is near 1, Vzz's sign and axis say little."]}, "run_times": {"this_property": ["Our DFT code, r²SCAN single point with electric field gradients, 2 runs (14 atoms): 17 s (288 k-points) and 34 s (735 k-points) on 16 vCPUs (AMD EPYC)."]}}